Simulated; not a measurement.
{"series": "SiBrCl* → SiCl* + Br*, on the clean faces of conductors", "what_changes": "the face", "about": "These values are gathered from the members' own records, and the series may have further members that aren't given here. A pair of members is compared in the methods that have both. The methods disagree on it if two put it in opposite orders, each by more than any stated margin, and it's otherwise too close to tell if one is within that margin. Signs are counted likewise. A percentage is null where the mean size is within the margin. Agreement between methods doesn't show that they're right.", "quantities": [{"quantity": "the reaction's energy, in eV", "methods_and_checks": ["Plane-wave PAW DFT. rev-vdW-DF2 made the structures and vibrations, from starts that learned potentials proposed, and r²SCAN+rVV10, optB88-vdW and RPBE are single points on those structures. optB88-vdW is close kin to rev-vdW-DF2, so their agreement shows little, and RPBE has no dispersion, so it binds large fragments too weakly. A star marks what is adsorbed. Each fragment is alone in its cell on a clean face, where a film that grows is crowded and rough. Energies are electronic, with no zero-point energy unless they say so. Against 9 binding energies of H, O and small molecules on Ru, Rh and Ir, derived from measurements, the mean absolute error was 0.33 eV (29% of the mean size) in rev-vdW-DF2, 0.49 (43%) in r²SCAN+rVV10, 0.33 (29%) in optB88-vdW and 0.29 (25%) in RPBE. In rev-vdW-DF2, all of them were too strong. RPBE's error is mostly that of NH₃ and two alkanes, which it binds too weakly or not at all. In rev-vdW-DF2, 7 differences between them of over 0.2 eV (0.61 on average) were 25% off, and 100% had the right sign. So rev-vdW-DF2 missed our pass mark (0.2 eV and 25%, with differences under 50% off and 85% right in sign). Trends between faces are barely tested. No measured case had a halogen, a precursor or a large ligand, or was on Mo or a compound."], "members": [{"member": "C49-TiSi₂(021)", "rev-vdW-DF2": -0.79, "r²SCAN+rVV10": -0.81, "optB88-vdW": -0.67, "RPBE": -0.63}, {"member": "C54-TiSi₂(111)", "rev-vdW-DF2": 0.0, "r²SCAN+rVV10": 0.05, "optB88-vdW": 0.11, "RPBE": 0.1}, {"member": "C54-TiSi₂(131)", "rev-vdW-DF2": -0.15, "r²SCAN+rVV10": -0.16, "optB88-vdW": -0.2, "RPBE": -0.35}, {"member": "HfSi(210)", "rev-vdW-DF2": -0.22, "r²SCAN+rVV10": -0.25, "optB88-vdW": -0.29, "RPBE": -0.35}, {"member": "Mo₃Si(110)", "rev-vdW-DF2": -0.07, "r²SCAN+rVV10": -0.1, "optB88-vdW": -0.03, "RPBE": -0.1}, {"member": "Mo₅Si₃(110)", "rev-vdW-DF2": -0.46, "r²SCAN+rVV10": -0.5, "optB88-vdW": -0.43, "RPBE": -0.36}, {"member": "NbSi₂(10-12)", "rev-vdW-DF2": -0.97, "r²SCAN+rVV10": -1.07, "optB88-vdW": -0.9, "RPBE": -0.92}, {"member": "ScSi(010)", "rev-vdW-DF2": -1.17, "r²SCAN+rVV10": -1.35, "optB88-vdW": -1.22, "RPBE": -1.28}, {"member": "TaSi₂(10-12)", "rev-vdW-DF2": -0.84, "r²SCAN+rVV10": -0.91, "optB88-vdW": -0.71, "RPBE": -0.63}, {"member": "TiSi(210)", "rev-vdW-DF2": 0.03, "r²SCAN+rVV10": 0.04, "optB88-vdW": -0.03, "RPBE": -0.04}, {"member": "ZrSi₂(021)", "rev-vdW-DF2": -0.95, "r²SCAN+rVV10": -0.99, "optB88-vdW": -0.85, "RPBE": -0.87}, {"member": "hexagonal MoSi₂(10-11)", "note": "Br* moves an atom of the slab by 0.8 Å, so it doesn't simply lie on the face as that was cut.", "rev-vdW-DF2": -0.54, "r²SCAN+rVV10": -0.66, "optB88-vdW": -0.43, "RPBE": -0.45}, {"member": "tetragonal MoSi₂(110)", "rev-vdW-DF2": -0.32, "r²SCAN+rVV10": -0.3, "optB88-vdW": -0.34, "RPBE": -0.37}, {"member": "tetragonal MoSi₂(112)", "note": "SiCl* moves distant atoms of the slab by up to 0.44 Å, so its energy may include a change of the face itself.", "rev-vdW-DF2": -0.29, "r²SCAN+rVV10": -0.34, "optB88-vdW": -0.2, "RPBE": -0.4}, {"member": "tetragonal WSi₂(112)", "rev-vdW-DF2": -0.27, "r²SCAN+rVV10": -0.31, "optB88-vdW": -0.26, "RPBE": -0.39}], "agreement": {"margin": 0.05, "all methods but RPBE": {"on_each_member's_sign": {"agree": 12, "disagree": 0, "too_close_to_tell": 3}, "on_each_pair's_order": {"agree": 93, "disagree": 1, "too_close_to_tell": 11}}, "all methods": {"on_each_member's_sign": {"agree": 12, "disagree": 0, "too_close_to_tell": 3}, "on_each_pair's_order": {"agree": 84, "disagree": 1, "too_close_to_tell": 20}}, "r²SCAN+rVV10 against rev-vdW-DF2": {"on_each_member's_sign": {"agree": 13, "disagree": 0, "too_close_to_tell": 2}, "on_each_pair's_order": {"agree": 97, "disagree": 0, "too_close_to_tell": 8}, "mean_difference": -0.0433, "mean_absolute_difference_as_percent_of_the_mean_size": 11.5, "mean_absolute_difference_in_changes_between_members_as_percent_of_their_mean_size": 14.1}, "optB88-vdW against rev-vdW-DF2": {"on_each_member's_sign": {"agree": 12, "disagree": 0, "too_close_to_tell": 3}, "on_each_pair's_order": {"agree": 93, "disagree": 1, "too_close_to_tell": 11}, "mean_difference": 0.0373, "mean_absolute_difference_as_percent_of_the_mean_size": 15.0, "mean_absolute_difference_in_changes_between_members_as_percent_of_their_mean_size": 18.8}, "RPBE against rev-vdW-DF2": {"on_each_member's_sign": {"agree": 13, "disagree": 0, "too_close_to_tell": 2}, "on_each_pair's_order": {"agree": 86, "disagree": 0, "too_close_to_tell": 19}, "mean_difference": -0.002, "mean_absolute_difference_as_percent_of_the_mean_size": 22.8, "mean_absolute_difference_in_changes_between_members_as_percent_of_their_mean_size": 31.7}}}, {"quantity": "the barrier, as the rise from the reactants to the highest of them, the top and the products, in eV", "methods_and_checks": ["Plane-wave PAW DFT. rev-vdW-DF2 made the structures and vibrations, from starts that learned potentials proposed, and r²SCAN+rVV10, optB88-vdW and RPBE are single points on those structures. optB88-vdW is close kin to rev-vdW-DF2, so their agreement shows little, and RPBE has no dispersion, so it binds large fragments too weakly. A star marks what is adsorbed. Each fragment is alone in its cell on a clean face, where a film that grows is crowded and rough. Energies are electronic, with no zero-point energy unless they say so. Against 15 barriers of small molecules on Ru, Rh, Ir and NiAl, derived from measurements (three are those of functionals that match molecular beams, one of them RPBE), the mean absolute error was 0.41 eV (46% of the mean size) in rev-vdW-DF2, 0.50 (55%) in r²SCAN+rVV10, 0.35 (39%) in optB88-vdW and 0.16 (18%) in RPBE. On average rev-vdW-DF2 put the 7 from the gas 0.56 eV (77%) too low, the 5 splittings on the surface 0.29 eV (31%) too low and the 3 recombinations 0.28 eV (22%) too high. In rev-vdW-DF2, 29 differences between them of over 0.2 eV (0.87 on average) were 58% off, and 86% had the right sign. So rev-vdW-DF2 missed our pass mark (0.2 eV and 25%, with differences under 50% off and 85% right in sign). RPBE met it. Trends between faces are barely tested. No measured case had a halogen, a precursor or a large ligand, or was on Mo or a silicide."], "members": [{"member": "C49-TiSi₂(021)", "note": "On the lowest proposed path DFT found no saddle, and its start relaxed straight to the products. The top moves an atom of the slab by 1.17 Å, so it doesn't simply lie on the face as that was cut.", "rev-vdW-DF2": 0.08, "r²SCAN+rVV10": 0.14, "optB88-vdW": 0.1, "RPBE": 0.34}, {"member": "C54-TiSi₂(111)", "note": "The saddle's mode hardly changes the reacting Si–Br distance, so it's mainly another motion, such as a turn, a slide or an approach to the slab. On a rigid slab the saddle has no imaginary mode, so its lowest one is left out of the rates.", "rev-vdW-DF2": 0.43, "r²SCAN+rVV10": 0.55, "optB88-vdW": 0.5, "RPBE": 0.62}, {"member": "C54-TiSi₂(131)", "note": "Further bonds part past its top.", "rev-vdW-DF2": 0.0, "r²SCAN+rVV10": 0.01, "optB88-vdW": 0.0, "RPBE": 0.0}, {"member": "HfSi(210)", "rev-vdW-DF2": 0.1, "r²SCAN+rVV10": 0.16, "optB88-vdW": 0.06, "RPBE": 0.1}, {"member": "Mo₃Si(110)", "rev-vdW-DF2": 0.27, "r²SCAN+rVV10": 0.34, "optB88-vdW": 0.28, "RPBE": 0.31}, {"member": "Mo₅Si₃(110)", "rev-vdW-DF2": 0.57, "r²SCAN+rVV10": 0.64, "optB88-vdW": 0.6, "RPBE": 0.65}, {"member": "NbSi₂(10-12)", "note": "On a rigid slab the saddle has no imaginary mode, so its lowest one is left out of the rates. The top moves an atom of the slab by 0.94 Å, so it doesn't simply lie on the face as that was cut.", "rev-vdW-DF2": 0.11, "r²SCAN+rVV10": 0.0, "optB88-vdW": 0.09, "RPBE": 0.24}, {"member": "ScSi(010)", "note": "The saddle's mode hardly changes the reacting Si–Br distance, so it's mainly another motion, such as a turn, a slide or an approach to the slab. ", "rev-vdW-DF2": 0.0, "r²SCAN+rVV10": 0.0, "optB88-vdW": 0.0, "RPBE": 0.0}, {"member": "TaSi₂(10-12)", "rev-vdW-DF2": 0.11, "r²SCAN+rVV10": 0.17, "optB88-vdW": 0.17, "RPBE": 0.32}, {"member": "TiSi(210)", "rev-vdW-DF2": 0.12, "r²SCAN+rVV10": 0.19, "optB88-vdW": 0.08, "RPBE": 0.15}, {"member": "ZrSi₂(021)", "rev-vdW-DF2": 0.25, "r²SCAN+rVV10": 0.36, "optB88-vdW": 0.28, "RPBE": 0.4}, {"member": "hexagonal MoSi₂(10-11)", "note": "Br* moves an atom of the slab by 0.8 Å, so it doesn't simply lie on the face as that was cut. The top moves an atom of the slab by 0.83 Å, so it doesn't simply lie on the face as that was cut.", "r²SCAN+rVV10": 0.32, "optB88-vdW": 0.37, "RPBE": 0.37}, {"member": "tetragonal MoSi₂(110)", "rev-vdW-DF2": 0.07, "r²SCAN+rVV10": 0.09, "optB88-vdW": 0.06, "RPBE": 0.08}, {"member": "tetragonal MoSi₂(112)", "note": "SiCl* moves distant atoms of the slab by up to 0.44 Å, so its energy may include a change of the face itself.", "rev-vdW-DF2": 0.16, "r²SCAN+rVV10": 0.22, "optB88-vdW": 0.18, "RPBE": 0.18}, {"member": "tetragonal WSi₂(112)", "rev-vdW-DF2": 0.17, "r²SCAN+rVV10": 0.21, "optB88-vdW": 0.19, "RPBE": 0.19}]}]}